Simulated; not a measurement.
{"formula": "Bi2TeSe2", "space_group": "R-3m", "property": "point defect", "of": {"defect": "interstitial H"}, "method": {"name": "HSE06 supercell at one k-point, with the atoms held where r²SCAN+rVV10 left them after a search in PBEsol, and corrected for its size", "program": "VASP 6.6.1, with our DFT code for the band gap and the permittivities, and pydefect 0.10.1 for the correction", "known_error": "Hydrogen's levels were 0.09 eV from measured ones on average in eight semiconductors."}, "notes": ["Charges from +1 to −1 were calculated, in a supercell of 50 atoms whose images lie 11.2 Å apart. There, at one mean-value k-point, away from Γ, VASP relaxed eleven defect structures with PBEsol, and then, with r²SCAN+rVV10, the best at each charge that the defect held. A relaxation stops, often at its first step in the second functional, once it is predicted to gain under 4 meV more in the first or 8 meV in the second, and that gain is counted. One that runs out of steps may have up to 50 meV left. The size correction (after Kumagai and Oba) uses a static permittivity of 16 to 104 by axis.", "Only its likeliest places were calculated, so a lower one may have been missed. Only the nearest neighbours are listed, so longer bonds may be left out.", "The remaining notes are on the crystal's structure and ground state.", "The ground state's two gaps alone don't show whether spin–orbit coupling has inverted the bands.", "Without spin–orbit coupling, the gap in r²SCAN+rVV10 of a compound of Pb, Bi or Po can be far wider than the real one, as it is in PbTe and Bi₂Te₃.", "With spin–orbit coupling a gap in r²SCAN+rVV10 is usually too narrow, unless the bands are inverted, so it needn't be nearer the real one than the gap without."], "caution": "The crystal's structure or ground state is in some doubt; see the notes after the results.", "structure": {"cell": {"a": 4.236, "c": 29.873}, "sites": [["Bi", "6c", 0, 0, 0.4043], ["Te", "3a", 0, 0, 0], ["Se", "6c", 0, 0, 0.2122]], "relaxed_in": "r²SCAN+rVV10", "starting_structure": "a calculated one from the Materials Project"}, "values": {"host_band_gap_eV": 1.19, "stable_charges": [1, -1], "transition_levels": [{"charges": "+1/-1", "above_valence_band_eV": 1.02, "below_conduction_band_eV": 0.18}]}, "ground_state": {"method": "r²SCAN+rVV10", "program": "our DFT code", "energy_above_hull_meV_per_atom": 41, "magnetic_order": "none"}, "notes_on_the_results": {"notes": ["VASP then ran HSE06 on three of the defect's structures and on the perfect cell, with the atoms held. Those are the states that were stable in r²SCAN or might become so, and the hybrid hasn't tested any other charge. The valence-band top is the perfect cell's highest level, moved by r²SCAN's step from its k-point to the true top, and the gap of 1.2 eV is HSE06's by our DFT code. These values leave out spin–orbit coupling, which narrows the ground state's gap by 0.92 eV.", "As the Fermi level rises through the gap, the defect's charge goes from +1 to −1. (+1/−1) lies 1.02 eV above the valence-band top and 0.18 eV below the conduction-band bottom. It takes more than one electron at once (negative U), and there the charge 0 lies 0.17 eV higher by a hydrogen-like estimate.", "Counting from the valence-band top, the study from r²SCAN+rVV10's energies, in the same gap, has (+1/−1) at 0.95 eV.", "At a charge of +1, it has 1 Se at 1.55 Å. At a charge of −1, it has 1 Bi at 1.82 Å, and one Bi atom has moved 0.9 Å towards it.", "The remaining notes are on the crystal's structure and ground state.", "Another structure of this formula, one from the Materials Project in space group R3m, lies 40 meV per atom below the crystal."]}, "run_times": {"this_property": ["Our DFT code, r²SCAN single point, 2 runs (5 atoms): 6 s (81 k-points) and 6 s (338 k-points) on 4 vCPUs (Intel Xeon).", "Our DFT code, r²SCAN single point with band energies, 4 runs (5 atoms): from 5 s (121 k-points, bands at 4 k-points) to 8 s (81 k-points, bands at 59 k-points) on 4 vCPUs, summing to 26 s.", "Our DFT code, HSE06 single point with band energies (5 atoms, 100 k-points, bands at 7 k-points): 65 s on 16 vCPUs (AMD EPYC).", "Our DFT code, r²SCAN DFPT Γ-point phonons, permittivity and Born charges with their ground state (5 atoms, 200 k-points, 1,350-point k-mesh for the density and further k-points of its own for the field's response): 44 s on 16 vCPUs (AMD EPYC).", "pydefect, finite-size charge corrections, 13 runs: 2 to 3 s each on 4 vCPUs, summing to 35 s.", "Its runs, timed or not, include those on the perfect crystal, and the semilocal search for the defect's structures."]}}